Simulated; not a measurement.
{"material": "amorphous B₅₁Si₄₉ oxide", "family": "silicate glasses and oxynitrides", "design": {"base": "Si", "second": "B", "second_percent": 51, "third": null, "third_percent": 0, "fourth": null, "fourth_percent": 0, "nitrogen": 0}, "nominal_atomic_percent": {"B": 18.58, "O": 63.57, "Si": 17.85}, "method": "The learned potential PET-MAD-S 1.6 cooled 6 melts of about 97 atoms (starting temperature 4300 to 4500 K) at 120 K/ps, with its pressure corrected to DFT's, to 45% of their starting temperature, and then to 300 K in a few ps. r²SCAN+rVV10 then relaxed each glass's atoms and volume at 0 K. Springs kept the hot anions from pairing. So fast a quench leaves more disorder than a real glass has, and the composition may really crystallise or unmix. VASP then calculated the cells in r²SCAN+rVV10 at one k-point, without spin. A cell counts as relaxed if no force is over 0.15 eV/Å. A learned potential proposes how the ions follow a strain or a field, and directions in which it slides are pinned. That can leave one cell's modulus a fifth too high. The moduli are Voigt's averages, an upper bound. Neighbours are counted within 1.32 times the cation's usual distance to its three nearest anions, and their means are over the cations. The mean bond length averages each kind of bond's median. The formation energy is from the elements' crystals and molecules, whose runs had their own cutoff and k-meshes, with no correction. The electrons' responses are plain r²SCAN's. The spectrum is of independent electrons on a finer mesh, with the empty bands raised by HSE06's shift. Tauc's line is fitted where α is 30,000 to 200,000 per cm, and no gap is given where it ends well below the cells' lowest transitions. The index is at 633 nm, from ε∞ in a finite field, with that spectrum's dispersion.", "check_against_measurements": {"summary": "Against measurements on dense films and bulk glasses of oxides and oxynitrides, this method's mean error, and its root-mean-square error in a change, were: density 1% low and 5% (45 cases); Young's modulus 18% low and 21% (29 cases); index 1% high and 3% (34 cases); dielectric constant κ 3% low and 37% (76 cases); Tauc gap 13% low and 23% (31 cases, and 1 with no value). Over amorphous materials of all sorts, they were 1% high and 2% for 50 bond lengths, and 1% high and 13% for 53 coordination numbers. No formation energy or thermal conductivity was compared.", "properties": {"density": {"bar": "met", "least_change_taken_as_resolved": "12%"}, "Young's modulus": {"bar": "missed, with an error in a change of 21% (23% among films), against a bar of 11% and 64% for predicting no change", "least_change_taken_as_resolved": "26%"}, "refractive index": {"bar": "missed, with an error in a change of 4.1% among films, against a bar of 3.5% and 19% for predicting no change", "least_change_taken_as_resolved": "7%"}, "dielectric constant κ": {"bar": "missed, with an error in a change of 37% (45% among films), against a bar of 15% and 90% for predicting no change", "least_change_taken_as_resolved": "57%"}, "Tauc gap": {"bar": "missed, with an error in a change of 23%, against a bar of 9% and 39% for predicting no change", "least_change_taken_as_resolved": "26%"}, "mean bond length": {"bar": "missed, with an error in a change of 2.7% among films, against a bar of 2% and 22% for predicting no change", "least_change_taken_as_resolved": "4%"}, "mean coordination number": {"bar": "missed, with an error in a change of 13% (15% among films), against a bar of 10% and 69% for predicting no change", "least_change_taken_as_resolved": "17%"}}}, "density_g_per_cm3": {"mean": 2.064, "standard_error": 0.027, "cells": 6}, "youngs_modulus_gpa": {"mean": 38.6, "standard_error": 2.047, "cells": 6}, "refractive_index": {"mean": 1.46, "standard_error": 0.005, "cells": 4}, "static_dielectric_constant": {"mean": 3.639, "standard_error": 0.084, "cells": 4}, "tauc_gap_ev": {"mean": 8.22, "standard_error": 0.03, "cells": 4}, "mean_coordination": {"mean": 3.481, "standard_error": 0.006, "cells": 6}, "mean_bond_length_angstrom": {"mean": 1.509, "standard_error": 0.001, "cells": 6}, "formation_energy_ev_per_atom": {"mean": -2.747, "standard_error": 0.005, "cells": 6}, "reuss_lower_bound_on_youngs_modulus_gpa": 29.914, "neighbours": {"B": {"O": {"number": 2.981, "median_distance_angstrom": 1.367}}, "O": {"B": {"number": 0.87, "median_distance_angstrom": 1.367}, "Si": {"number": 1.124, "median_distance_angstrom": 1.618}}, "Si": {"O": {"number": 4.0, "median_distance_angstrom": 1.618}}}, "spectrum": {"note": "Near and below the gap it includes the defect states that so fast a quench leaves.", "photon_energy_ev": [7.2, 7.7, 8.2, 8.7, 9.2, 9.7, 10.2, 10.7, 11.2], "epsilon_2": [0.006, 0.013, 0.04, 0.132, 0.529, 1.094, 1.57, 1.734, 1.684]}, "notes_on_the_results": {"remarks": ["HSE06's highest filled and lowest empty levels at Γ, which may be a defect's, lie 7.53, 5.58, 7.45, 7.13 eV apart in the cells. It puts the six levels on each side of the gap 1.13 eV further apart, on average, than r²SCAN does.", "Tauc's line is fitted to the cells' mean r²SCAN spectrum of independent electrons, raised by that much, where α is 30,000 to 200,000 cm⁻¹. α first reaches 10,000 cm⁻¹ at 8.25 eV and 100,000 cm⁻¹ at 9.05 eV.", "The cells' own indices are 1.453, 1.473, 1.452, 1.460, and those cells' mean density is 2.032 g/cm³."]}, "run_times": ["melt and quench on the learned potential PET-MAD-S 1.6, 4 runs (96 to 99 atoms): 2,762 to 7,239 s each on 4 vCPUs (AMD EPYC, Intel Xeon).", "r²SCAN+rVV10 relaxation in VASP, 6 runs (96 to 99 atoms): 286 to 667 s each on 16 vCPUs (AMD EPYC, Intel Xeon).", "r²SCAN response to a field in VASP, 4 runs (96 to 99 atoms): 556 to 1,028 s each on 16 vCPUs (AMD EPYC, Intel Xeon).", "r²SCAN response to a field in VASP (again, by damped steps, as the Born charges had missed their sum rule), 3 runs (96 to 99 atoms): 1,152 to 1,922 s each on 16 vCPUs (AMD EPYC, Intel Xeon).", "r²SCAN+rVV10 force constants in VASP, 4 runs (96 to 99 atoms): 393 to 665 s each on 16 vCPUs (AMD EPYC, Intel Xeon).", "r²SCAN+rVV10 elastic constants in VASP, 6 runs (96 to 99 atoms): 598 to 1,175 s each on 16 vCPUs (AMD EPYC, Intel Xeon).", "HSE06 levels in VASP, 4 runs (96 to 99 atoms): 86 to 144 s each on 16 vCPUs (AMD EPYC, Intel Xeon).", "r²SCAN optical spectrum in VASP, 4 runs (96 to 99 atoms): 297 to 618 s each on 16 vCPUs (AMD EPYC, Intel Xeon).", "melt and quench on the learned potential PET-MAD-S 1.6 (with VASP's single points, to correct its pressure), 2 runs (96 atoms): 6,354 to 6,409 s each on 4 vCPUs (AMD EPYC)."]}